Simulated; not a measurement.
{"formula": "Cu2PdF8", "space_group": "P2_1/c", "property": "magnetic ground state among collinear orders", "method": {"name": "r²SCAN+U (U = 3 eV on Cu)", "program": "dft", "known_error": "It can choose the wrong order, or give one to a crystal that really has none, and on three antiferromagnets of divalent Cu in our tests, r²SCAN with a U made the strongest coupling 1.3 to 1.9 times the measured one. Its competing phases and elements may have used any of our builds. Put on one zero, their energies agreed within 0.13 meV per atom in nine of ten, but about one magnetic run in fifty ended in another state."}, "notes": ["The moments are spins alone, and a site's is that within a sphere whose radius is about 0.4 of its atom's shortest bond.", "A label such as F1 counts that element's sites, in the structure's order.", "In our tests on five chlorides and bromides, the gap in r²SCAN with a U was up to 1.5 eV too narrow. We have tested no fluoride, whose gap may be several eV too narrow.", "Where Cu is beyond divalent, the gap and the moments can be false: r²SCAN with a U gave both to LaCuO₃, whose films are paramagnetic metals (Wang et al., arXiv:2504.07369, 2025)."], "caution": "Some of these results are doubtful; see the notes after them.", "structure": {"cell": {"a": 4.859, "b": 11.745, "c": 5.265, "beta": 114.74}, "sites": [["Cu", "4e", 0.3036, 0.1701, 0.612], ["Pd", "2a", 0, 0, 0], ["F", "4e", 0.0097, 0.5904, 0.1985], ["F", "4e", 0.0708, 0.137, 0.8329], ["F", "4e", 0.5032, 0.7206, 0.11], ["F", "4e", 0.5767, 0.0244, 0.7838]], "relaxed_in": "r²SCAN+U (U = 3 eV on Cu)", "starting_structure": "a guess, made by putting other elements into another crystal's structure, and relaxing or resizing it with learned potentials"}, "values": {"magnetic_order": "antiferromagnetic", "kind_of_order_is_decided_in_this_method": true, "net_moment_μB_per_formula_unit": 0.0, "site_moments_μB": {"Cu": [0.78, -0.78], "F1": [0.03, -0.03], "F2": [0.03, -0.03]}, "list_of_orders": [{"order": "spins opposed in all of the Cu–Cu pairs at 3.21 Å, all at 4.79 Å, none at 4.82 Å and all at 4.86 Å", "energy_meV_per_magnetic_atom": -5.0}, {"order": "the ground state's order (spins opposed in all of the Cu–Cu pairs at 3.21 Å, none at 4.79 Å, 2/3 at 4.82 Å and none at 4.86 Å)", "energy_meV_per_magnetic_atom": -4.8}, {"order": "spins opposed in all of the Cu–Cu pairs at 3.21 Å, none at 4.79 Å, 1/3 at 4.82 Å and all at 4.86 Å", "energy_meV_per_magnetic_atom": -4.4}, {"order": "spins opposed in all of the Cu–Cu pairs at 3.21 Å, all at 4.79 Å, all at 4.82 Å and none at 4.86 Å", "energy_meV_per_magnetic_atom": -4.4}, {"order": "parallel spins", "energy_meV_per_magnetic_atom": 0}]}, "ground_state": {"method": "r²SCAN+U", "program": "dft", "energy_above_hull_meV_per_atom": 31}, "notes_on_the_results": {"notes": ["By their coarse meshes of k-points, the list's energies can be several meV off.", "The crystal's relaxation moved far from the starting structure.", "Spins are opposed in all of the Cu–Cu pairs at 3.23 Å. The spins form (010) layers 1.9 to 4.0 Å apart, two up and two down.", "This is the lowest state found from 20 collinear starts. The list's distances and energies, per Cu, are from rougher runs with fewer k-points, on the structure relaxed from parallel spins. With the two compared states relaxed and with the full k-points, this state lies 5.6 meV per Cu below parallel spins. The order that is lowest in the list has no final run to set against this one, so the pattern of the opposed spins is in doubt. The list leaves out further states, from −2.2 up.", "The electrons with a U may settle in several states, and this is the lowest that a search found in this cell."]}}